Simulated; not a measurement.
{"formula": "Y3C4", "space_group": "P4/mnc", "property": "surface energy and work function", "of": {"face": "(1 0 1)", "terminations": ["YC, with YC at 0.20 Å, C at 0.45 Å and YC at 0.88 Å beneath it as cut", "C, with C at 0.59 Å beneath it as cut"]}, "method": {"name": "r²SCAN on a slab", "program": "dft", "known_error": "In our r²SCAN tests, work functions were 0.2 eV too low on average and up to 0.7 (37 faces of 16 crystals), and five elements' mean surface energies within 21% of measurement; compounds' are untested."}, "notes": ["The surface stress is rough: in our test on one face of a metal, it went from 0.8 to 1.9 N/m with the mesh and the thickness.", "The cut breaks 28.8 Y–C (2.35 to 2.85 Å) and 12.4 Y–Y (3.52 to 3.63 Å) bonds per nm², for the two new faces together.", "The slab's two sides differ, so its energy and stress are their means, and any pair of numbers is in the order of the terminations.", "The slab is bare and stoichiometric. A learned potential (PET-OMat) chose its cut and starting positions, from which r²SCAN relaxed it, with its middle held. A reconstruction may have been missed, and no other thickness was tried."], "values": {"mean_surface_energy_J_per_m2": 1.37, "work_function_eV": [3.12, 3.44], "mean_tensile_surface_stress_averaged_over_directions_N_per_m": 0.3, "outer_atoms_move_out_from_slab_middle_A": [{"Y": -0.05, "C": -0.49}, {"C": 0.23}]}, "structure": {"cell": {"a": 8.118, "c": 16.002}, "sites": [["Y", "2a", 0, 0, 0], ["Y", "4e", 0, 0, 0.3127], ["Y", "8h", 0.202, 0.4044, 0], ["Y", "16i", 0.0998, 0.7117, 0.1466], ["C", "4e", 0, 0, 0.1573], ["C", "4e", 0, 0, 0.4595], ["C", "8g", 0.3503, 0.8503, 0.25], ["C", "8h", 0.1058, 0.6954, 0], ["C", "16i", 0.0982, 0.3064, 0.3264]], "relaxed_in": "r²SCAN", "starting_structure": "a calculated one from the Materials Project", "slab": {"atoms": 140, "thickness_A": 14.5, "surface_cell": {"a": 8.12, "b": 17.94, "gamma": 90.0}}}, "ground_state": {"method": "r²SCAN", "program": "dft", "energy_above_hull_meV_per_atom": 0, "magnetic_order": "none"}, "notes_on_the_results": {"notes": ["Another cut of this face gives 1.42 J/m², as the mean of its two sides."]}, "run_times": {"this_property": ["The learned potential PET-OMat, first guess at the structure, which DFT may not use (70 atoms): 14 s on 4 vCPUs (Intel Xeon).", "The learned potential PET-OMat, screening and relaxations of candidate slabs, 5 runs: from 11 s (at most 112 atoms) to 11 min (at most 200 atoms, 5 faces) on 16 vCPUs, summing to 22 min.", "r²SCAN relaxation in a fixed cell, 5 runs (cell with vacuum): from 44 s (70 atoms, 25 k-points, 6 steps) to 18 min (140 atoms, 15 k-points, 11 steps) on 16 vCPUs (AMD EPYC), summing to 42 min.", "r²SCAN single point, 8 runs: from 57 s (70 atoms, 245 k-points) to 6.9 min (140 atoms, 28 k-points, cell with vacuum) on 16 vCPUs (AMD EPYC), summing to 31 min.", "r²SCAN single point with band energies (140 atoms, 28 k-points, bands at 14 k-points, cell with vacuum): 8.8 min on 16 vCPUs (AMD EPYC).", "Together these used 28 vCPU-hours.", "These runs were for 5 cuts of its faces together."]}}